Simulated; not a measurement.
{"formula": "YCo3Sn2", "space_group": "P6/mmm", "property": "plasma frequency and Fermi velocity", "method": {"name": "r²SCAN", "program": "The DFT code and BoltzTraP2 26.3.1", "known_error": "In our tests on 28 metals, its plasma frequencies missed the measured ones by 13% in the median and were mostly too high, most of all in the magnets Fe and FeSn, at 1.7 and 2.6 times the measured."}, "notes": ["BoltzTraP2 interpolated the bands from 1296 irreducible k-points. The sums over the Fermi surface are at 300 K, without spin–orbit coupling. The plasma frequency is Drude's, unscreened. All electrons are taken to have one mean free path λ, which isn't calculated. Correlations that make electrons heavier are left out.", "These are the figures of the magnetic order that is given, and can change much with that order.", "The remaining notes are on the crystal's structure and ground state.", "r²SCAN puts the magnetic metals Cr, Fe and Co too low in energy beside many of their compounds, so one that has been made can seem unstable, most of all where that element is among its competing phases.", "r²SCAN can give a metal moments that are too large, or that the real one lacks, and can choose the wrong order."], "values": {"plasma_frequency_eV": 2.69, "rms_fermi_velocity_1e5_m_per_s": 3.0, "resistivity_times_mean_free_path_1e-16_ohm_m2": 21.4, "lowest_plasma_frequency_eV": 2.34, "highest_plasma_frequency_eV": 3.29, "resistivity_times_mean_free_path_along_best_axis_1e-16_ohm_m2": 15.0, "resistivity_times_mean_free_path_along_worst_axis_1e-16_ohm_m2": 27.2}, "structure": {"cell": {"a": 5.498, "c": 4.019}, "sites": [["Y", "1a", 0, 0, 0], ["Co", "3g", 0.5, 0, 0.5], ["Sn", "2c", "1/3", "2/3", 0]], "relaxed_in": "r²SCAN", "starting_structure": "a guess, made by putting other elements into a known structure and scaling its cell"}, "ground_state": {"method": "r²SCAN", "program": "dft", "energy_above_hull_meV_per_atom": 280, "magnetic_order": "antiferromagnetic"}, "notes_on_the_results": {"notes": ["The plasma frequency is 2.34 eV in the ab plane and 3.29 along c, with a root mean square of 2.69. On their own k-mesh, these sums have 0.54 states per eV and atom at the Fermi level.", "The resistivity times λ is 27.2 × 10⁻¹⁶ Ω m² in the ab plane and 15.0 along c, with a harmonic mean of 21.4."]}, "run_times": {"this_property": ["r²SCAN single point with band energies, 11 runs (12 atoms, 486 k-points, spin-polarised): from 21 s (bands at 48 k-points) to 56 s (bands at 320 k-points) on 16 vCPUs (AMD EPYC), summing to 7.8 min.", "BoltzTraP2, band interpolation and Boltzmann transport, 5 runs (12 atoms): from 5 s (16 bands, 95 irreducible k-points) to 22 s (16 bands, 1,296 irreducible k-points) on 4 vCPUs (AMD EPYC), summing to 47 s.", "Together these used 2.1 vCPU-hours."]}}